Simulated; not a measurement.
{"material": "amorphous W₇₀Pd₁₈Co₁₂", "nominal_atomic_percent": {"Co": 12.0, "Pd": 18.0, "W": 70.0}, "how_its_cells_were_made": "The learned potential PET-OMat-S 1.0 cooled 6 melts of about 100 atoms (starting temperature 2600 to 3000 K) at 22 to 190 K/ps, with its pressure corrected to DFT's, to 45% of their starting temperature, and then to 300 K in a few ps. VASP, in r²SCAN at one k-point, with collinear spin from a ferromagnetic start, then relaxed each glass's atoms and volume at 0 K. So fast a quench leaves more disorder than a real glass has, and the composition may really crystallise or unmix.", "cell": "Number 3 of 5. One cell's values scatter about the glass's.", "atoms_in_the_cell": {"Co": 12, "Pd": 18, "W": 70}, "structure": {"method": "A learned potential's quench, relaxed in r²SCAN by VASP.", "cubic_cell_side_angstrom": 11.571, "positions_angstrom": {"Co": [[9.29, 2.1, 1.23], [7.66, 5.56, 2.68], [11.09, 2.5, 5.07], [2.78, 5.22, 0.55], [4.83, 2.19, 1.71], [0.91, 0.71, 6.52], [4.56, 11.34, 8.85], [9.01, 0.43, 11.33], [8.4, 8.05, 2.49], [0.71, 5.22, 1.97], [1.49, 8.38, 7.91], [11.52, 6.69, 8.69]], "Pd": [[2.38, 7.67, 5.3], [1.83, 7.59, 1.16], [9.79, 10.25, 3.01], [7.15, 9.73, 4.1], [10.83, 8.6, 1.18], [3.64, 8.77, 3.21], [0.95, 10.89, 8.67], [7.96, 10.22, 7.04], [7.12, 11.45, 9.63], [7.22, 7.86, 5.88], [10.41, 9.15, 7.99], [1.62, 4.18, 9.84], [7.6, 0.07, 1.89], [8.47, 2.87, 5.29], [1.21, 9.93, 2.37], [7.21, 0.72, 4.57], [7.58, 1.31, 7.31], [0.62, 9.81, 5.79]], "W": [[4.8, 6.25, 5.65], [5.83, 9.51, 10.8], [9.57, 6.54, 4.25], [4.86, 9.11, 5.47], [8.36, 9.59, 0.27], [7.12, 2.77, 2.72], [2.92, 11.08, 4.71], [7.57, 5.29, 5.39], [5.48, 11.52, 6.32], [2.57, 6.62, 9.88], [1.9, 2.17, 4.7], [6.67, 2.03, 0.05], [8.81, 5.56, 10.05], [9.16, 6.7, 7.47], [5.52, 4.41, 3.83], [9.9, 7.82, 10.37], [6.36, 4.3, 9.9], [10.36, 4.66, 6.17], [5.43, 4.92, 1.21], [3.41, 9.28, 9.87], [4.13, 3.49, 10.94], [5.71, 3.53, 6.58], [3.2, 6.11, 3.14], [0.91, 8.63, 10.32], [4.36, 7.34, 0.82], [5.29, 6.83, 10.04], [0.34, 2.73, 2.55], [6.08, 9.23, 1.76], [0.88, 4.99, 4.53], [3.26, 4.19, 5.47], [7.77, 8.4, 9.18], [8.14, 3.99, 7.8], [11.46, 7.31, 6.16], [10.03, 0.01, 5.84], [0.33, 7.4, 3.39], [5.11, 11.37, 2.97], [10.69, 10.44, 10.72], [3.02, 10.3, 7.16], [5.98, 7.14, 3.29], [3.78, 7.5, 7.67], [11.31, 0.58, 1.14], [10.79, 3.7, 0.07], [3.02, 3.6, 2.59], [10.77, 4.34, 8.88], [5.63, 9.21, 8.04], [5.59, 1.98, 8.96], [4.63, 1.89, 4.33], [8.71, 2.47, 9.88], [9.77, 6.16, 1.36], [9.78, 4.09, 3.18], [1.75, 5.69, 7.21], [9.66, 0.13, 8.7], [9.55, 8.93, 5.24], [1.84, 2.51, 0.33], [4.36, 0.61, 11.31], [8.11, 4.18, 0.63], [1.69, 11.35, 11.19], [2.61, 0.78, 2.3], [3.57, 1.61, 6.87], [3.49, 9.99, 0.92], [0.02, 1.69, 9.88], [6.43, 6.2, 7.86], [7.28, 7.0, 0.37], [3.94, 4.5, 8.31], [2.72, 1.72, 9.31], [9.56, 1.27, 3.44], [0.34, 0.18, 3.94], [10.21, 2.2, 7.37], [1.23, 3.08, 7.32], [0.23, 6.11, 11.24]]}}, "density": {"method": "The volume that VASP's r²SCAN gave after the learned potential's quench.", "known_error": "Against 31 measured amorphous metals it was 3% high on average, and its root-mean-square error in a change was 9%.", "g_per_cm3": 16.6}}